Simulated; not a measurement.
{"reaction": "Ge(GeH3)Cl3 → GeCl3 + GeH3", "what": "Loss of GeH3 from trichloro(germyl)germane as a radical, in the gas", "ligands": {"GeH3": "germyl"}, "about": "Each species is calculated as one uncharged molecule in vacuum, in its lowest form found, whatever its form in a real solid, liquid or vapour. Molecules are chosen to fill series, and some have never been made.", "series": ["Loss of GeH3 from M(GeH3)Cl3 as a radical, in the gas", "Loss of X from GeCl3X as a radical, in the gas", "Loss of GeH3 from Ge(GeH3)Z3 as a radical, in the gas"], "method": {"program": "The DFT code, in Gaussian basis sets, with all electrons and scalar relativity (X2C).", "structures": "Shapes, conformers and spins were searched with the learned potential OrbMol-v2. The lowest few of each spin were then relaxed in PBE0-D3(BJ), which also gave the harmonic vibrations. That used x2c-TZVPPall on C and H, and the energies' basis on other atoms.", "energies": "Single points on those structures, each with a search for lower electronic states, in x2c-TZVPPall (quadruple zeta from K on) with added diffuse functions, and with no counterpoise correction. Open shells are unrestricted, and so is a singlet where that lowers it. Each species has the spin that is lowest in ωB97M-V, which is the main method. ωB97M(2) is a double hybrid.", "CCSD(T)": "On restricted Hartree–Fock orbitals, in x2c-TZVPPall, plus MP2's change on going to x2c-QZVPPall with added diffuse functions. Hf to Hg instead have cc-pwCVTZ-PP and cc-pwCVQZ-PP, with core potentials. The valence is correlated, with any shells just under it, and the rest is frozen. It isn't extrapolated to a complete basis.", "thermal_terms": "An ideal gas at 1 bar, of rigid rotors with PBE0-D3(BJ)'s unscaled harmonic vibrations. The entropy of modes under about 100 cm⁻¹ is damped by Grimme's formula. Only one conformer counts, so entropies and free energies of floppy molecules are rough. All the methods share these terms, and the spin–orbit shift.", "charges_and_bond_orders": "Intrinsic charges and spin populations come from the DFT code's own form of intrinsic atomic orbitals, and bond orders are Wiberg–Mayer indices in similar orbitals.", "spin_orbit_coupling": "Only degenerate radicals' first-order lowering is counted, from their PBE0 orbitals, or for a free atom from the DFT code's built-in PBE atom."}, "check_against_measurements": "On 36 measured main-group bond enthalpies (nearly all to H, halogens or alkyls, and none of them to Ga or In), ωB97M-V is off by a mean of 10 kJ/mol (3.1%), and passes the marks that were set beforehand. Its changes between like molecules are 18% off, and 40 of the 40 clear ones have the right sign. The other methods' mean errors are PBE0-D3(BJ) 4.7% on 39, r²SCAN-D4 5.4% on 39, ωB97M(2) 3.3%, CCSD(T) 3.3% on 38. Cases that the two ωB97M functionals were probably fitted to don't count for those.", "check_of_the_search": "Of 139 random reactions that were searched again, with 2.5 times the effort and other random starts, 0 of 263 species and 2 of 32 saddles came out over 4 kJ/mol lower. The largest fall in a barrier was 41 kJ/mol (13%). The reaction enthalpies moved by a mean of 0.1 kJ/mol (0.04%). That leaves out 1 whose repeat hadn't ended.", "products_less_reactants": {"enthalpy_at_298_K_kJ_per_mol": {"ωB97M-V": 272.3, "PBE0-D3(BJ)": 273.0, "r²SCAN-D4": 260.7, "ωB97M(2)": 286.9, "CCSD(T)": 288.9}, "agreement": "The 5 values agree on its sign. They span 28 kJ/mol, or 10% of ωB97M-V's.", "its_parts_kJ_per_mol": {"ωB97M-V electronic energy": 281.5, "spin–orbit shift": 0.0, "PBE0-D3(BJ) zero-point energy": -10.7, "heating to 298 K": 1.5}, "PBE0-D3(BJ)_entropy_at_298_K_J_per_mol_K": 166, "ωB97M-V_Gibbs_energy_at_1_bar_kJ_per_mol": {"298 K": 223, "500 K": 187, "700 K": 153}, "D3(BJ)_dispersion's_part_of_PBE0's_value_kJ_per_mol": 10.0}, "the_broken_bond_in_PBE0-D3(BJ)": {"ligand": "GeH3", "distances_Å": {"Ge–Ge": 2.415}, "bond_order": 0.88, "relaxed_force_constant_N_per_m": 152, "ligand's_intrinsic_charge_e": 0.1, "ligand's_Bader_charge_e": 0.22, "electronic_energy_to_part_the_unrelaxed_fragments_kJ_per_mol": 283, "their_relaxation_afterwards_kJ_per_mol": {"the rest": -1, "the ligand": 0}}, "ceilings_on_the_rate": {"method": "A rough ceiling, as no path was searched: the equilibrium constant, times the rate at which the two products would rejoin if every collision of hard spheres 5 Å across did so, and at most kT/h. A barrier to rejoining, a change of spin or the need to line up makes the real rate lower, perhaps by powers of ten. It's the forward rate alone, in the high-pressure limit, so a small molecule at a reactor's pressure can be far slower, and a surface far faster. The rates aren't checked against measurements, and an error of 10 kJ/mol changes one 8-fold at 300 °C. The methods share their entropies, whose error can be tenfold too, and isn't in the spread.", "200 °C": {"log10_of_the_rate_per_s": {"ωB97M-V": -11.5, "PBE0-D3(BJ)": -11.6, "r²SCAN-D4": -10.2, "ωB97M(2)": -13.1, "CCSD(T)": -13.3}, "spread_across_methods_in_powers_of_ten": 3.1, "in_ωB97M-V": {"set_by": "the products' parting", "ΔH_kJ_per_mol": 270, "log10_of_the_prefactor_of_exp(−ΔH/RT)_per_s": 18.4}}, "300 °C": {"log10_of_the_rate_per_s": {"ωB97M-V": -6.2, "PBE0-D3(BJ)": -6.3, "r²SCAN-D4": -5.2, "ωB97M(2)": -7.6, "CCSD(T)": -7.8}, "spread_across_methods_in_powers_of_ten": 2.6, "in_ωB97M-V": {"set_by": "the products' parting", "ΔH_kJ_per_mol": 269, "log10_of_the_prefactor_of_exp(−ΔH/RT)_per_s": 18.3}}, "400 °C": {"log10_of_the_rate_per_s": {"ωB97M-V": -2.6, "PBE0-D3(BJ)": -2.6, "r²SCAN-D4": -1.7, "ωB97M(2)": -3.7, "CCSD(T)": -3.9}, "spread_across_methods_in_powers_of_ten": 2.2, "in_ωB97M-V": {"set_by": "the products' parting", "ΔH_kJ_per_mol": 268, "log10_of_the_prefactor_of_exp(−ΔH/RT)_per_s": 18.2}}}, "species": [{"species": "Ge(GeH3)Cl3", "name": "trichloro(germyl)germane", "formula": "H3Cl3Ge2", "spin": "singlet", "starts_relaxed": {"by the learned potential": 16, "by DFT, until clearly higher": 4}, "in_PBE0-D3(BJ)": {"bonds_to_the_centre": [{"ligand": "GeH3", "count": 1, "distances_Å": {"Ge–Ge": 2.415}, "bond_order": 0.88, "relaxed_force_constant_N_per_m": 152, "ligand's_intrinsic_charge_e": 0.1}, {"ligand": "Cl", "count": 3, "distances_Å": {"Ge–Cl": 2.142}, "bond_order": 0.88, "relaxed_force_constant_N_per_m": 242, "ligand's_intrinsic_charge_e": -0.29}], "angles_degrees": {"Cl–Ge–Cl": [107], "Cl–Ge–Ge": [112]}, "centre's_charge_e": {"intrinsic": 0.79, "Bader": 1.39}, "dipole_moment_D": 3.13, "highest_filled_level_eV": -8.6, "orbital_gap_eV": 6.77, "zero_point_energy_kJ_per_mol": 73.0, "entropy_at_298_K_J_per_mol_K": 399, "strongest_harmonic_infrared_bands_[cm⁻¹,km/mol]": [[414, 53], [423, 163], [766, 228], [875, 55], [2191, 120]], "atoms_Å": "Ge 0.000 0.000 0.000; Ge 0.606 -0.911 -2.153; H -0.688 -1.119 -2.927; H 1.515 0.103 -2.831; H 1.322 -2.226 -1.885; Cl -1.029 1.871 -0.171; Cl -1.289 -1.319 1.092; Cl 1.715 0.351 1.235"}}, {"species": "GeCl3", "name": "germanium trichloride", "formula": "Cl3Ge", "spin": "doublet", "⟨S²⟩_in_ωB97M-V": 0.754, "starts_relaxed": {"by the learned potential": 16, "by DFT, until clearly higher": 3}, "in_PBE0-D3(BJ)": {"bonds_to_the_centre": [{"ligand": "Cl", "count": 3, "distances_Å": {"Ge–Cl": 2.149}, "bond_order": 0.96, "relaxed_force_constant_N_per_m": 230, "ligand's_intrinsic_charge_e": -0.26}], "angles_degrees": {"Cl–Ge–Cl": [109]}, "centre's_charge_e": {"intrinsic": 0.78, "Bader": 1.49}, "centre's_intrinsic_spin_population": 0.59, "dipole_moment_D": 1.15, "highest_filled_level_eV": -7.64, "orbital_gap_eV": 2.95, "zero_point_energy_kJ_per_mol": 9.8, "entropy_at_298_K_J_per_mol_K": 336, "strongest_harmonic_infrared_bands_[cm⁻¹,km/mol]": [[128, 3], [162, 4], [379, 9], [418, 183]], "atoms_Å": "Ge 0.000 0.000 0.000; Cl 1.586 -1.138 -0.899; Cl 0.638 2.044 0.179; Cl -0.378 -0.783 1.965"}}, {"species": "GeH3", "name": "germyl radical", "formula": "H3Ge", "smiles": "[GeH3]", "spin": "doublet", "⟨S²⟩_in_ωB97M-V": 0.751}], "run_times": ["search over shapes, conformers and spins, with the learned potential OrbMol-v2, 3 runs (4 to 8 atoms): 14 to 24 s each on 4 vCPUs (AMD EPYC).", "PBE0-D3(BJ) relaxations and vibrations, in the DFT code, 3 runs (4 to 8 atoms): 54 to 775 s each on 4 vCPUs (AMD EPYC).", "single points in four functionals, with PBE0's charges and bond orders, in the DFT code, 3 runs (4 to 8 atoms): 15 to 93 s each on 4 vCPUs (AMD EPYC).", "CCSD(T) in a triple-zeta basis, and MP2 in a quadruple-zeta one, in the DFT code (8 atoms): 42 s on 16 vCPUs (AMD EPYC).", "CCSD(T) in a triple-zeta basis, and MP2 in a quadruple-zeta one, in the DFT code (4 atoms): 48 s on 8 vCPUs (AMD EPYC).", "CCSD(T) in a triple-zeta basis, and MP2 in a quadruple-zeta one, in the DFT code (4 atoms): 16 s on 4 vCPUs (AMD EPYC).", "PBE0-D3(BJ) single points of the two unrelaxed fragments, in the DFT code (4 atoms): 7 s on 4 vCPUs (AMD EPYC)."]}